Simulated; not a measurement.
{"material": "amorphous Ge₅₀Sb₅Se₂₇Te₁₈", "nominal_atomic_percent": {"Ge": 50.0, "Sb": 5.0, "Se": 27.0, "Te": 18.0}, "how_its_cells_were_made": "A learned potential (a NEP) cooled 6 melts of about 100 atoms (starting temperature 1200 K) at 0.7 K/ps, under 0.3 GPa, and another, PET-MAD, annealed them. VASP, in r²SCAN+rVV10 without spin, then relaxed each glass's atoms and volume at 0 K. The melts were cooled under a load, which was chosen to bring six trial glasses near their measured densities. So fast a quench leaves more disorder than a real glass has, and the composition may really crystallise or unmix.", "cell": "Number 2 of 6. One cell's values scatter about the glass's.", "atoms_in_the_cell": {"Ge": 50, "Sb": 6, "Se": 27, "Te": 18}, "structure": {"method": "A learned potential's quench, last relaxed in r²SCAN+rVV10 by our DFT code.", "cubic_cell_side_angstrom": 14.132, "positions_angstrom": {"Ge": [[4.61, 4.93, 13.27], [3.31, 12.63, 9.51], [10.46, 5.3, 11.35], [7.91, 10.45, 13.2], [4.46, 1.99, 10.15], [9.06, 0.18, 8.21], [12.86, 5.04, 7.61], [12.35, 13.95, 6.51], [8.24, 2.12, 12.45], [3.75, 10.2, 10.0], [9.87, 7.54, 8.2], [13.78, 9.22, 6.44], [2.76, 6.58, 13.1], [5.6, 6.86, 8.18], [4.4, 1.95, 4.34], [3.28, 3.39, 2.69], [12.64, 11.72, 1.72], [5.6, 9.7, 5.63], [10.76, 7.03, 5.3], [6.46, 5.34, 11.53], [10.03, 0.65, 5.16], [7.11, 10.44, 3.42], [12.57, 6.6, 12.06], [11.01, 3.32, 8.06], [6.73, 11.22, 7.44], [10.14, 11.31, 1.9], [9.4, 11.28, 10.7], [11.65, 12.42, 10.42], [3.84, 8.72, 12.25], [1.47, 10.88, 3.08], [5.7, 11.54, 13.89], [6.86, 8.29, 9.97], [0.93, 6.21, 11.37], [1.61, 6.67, 8.9], [13.82, 11.85, 9.43], [13.02, 3.33, 13.1], [13.39, 13.37, 14.04], [13.8, 1.67, 0.67], [0.64, 1.65, 4.42], [12.81, 2.05, 2.92], [13.55, 7.97, 3.16], [7.66, 14.01, 1.87], [4.43, 13.63, 13.1], [0.58, 9.43, 12.22], [2.72, 0.19, 4.08], [2.14, 2.01, 0.94], [4.9, 4.91, 1.58], [6.46, 5.64, 4.8], [3.76, 13.83, 7.36], [11.75, 4.19, 3.86]], "Sb": [[3.34, 2.63, 12.71], [1.15, 13.8, 10.53], [7.07, 1.96, 4.28], [4.28, 7.38, 2.44], [6.78, 3.71, 6.66], [7.31, 4.34, 2.56]], "Se": [[1.34, 3.97, 3.97], [10.85, 0.72, 2.82], [1.97, 6.93, 1.25], [9.46, 5.12, 9.08], [9.19, 8.31, 10.5], [4.1, 6.14, 4.77], [12.08, 14.06, 12.18], [5.13, 13.75, 10.7], [6.2, 13.54, 7.18], [13.72, 11.89, 7.03], [0.81, 9.78, 9.77], [6.2, 8.11, 12.32], [5.9, 12.25, 2.11], [10.24, 3.27, 5.58], [11.42, 3.05, 11.31], [14.05, 1.57, 6.7], [13.05, 5.7, 5.25], [13.63, 12.31, 3.78], [6.28, 10.71, 9.85], [0.97, 4.49, 7.99], [1.38, 8.81, 4.54], [14.01, 9.8, 1.29], [11.88, 9.21, 4.73], [3.87, 10.01, 0.15], [12.64, 5.38, 0.08], [6.74, 2.88, 10.56], [11.58, 0.25, 8.83]], "Te": [[9.22, 12.81, 14.09], [3.1, 12.11, 5.37], [9.22, 11.91, 4.27], [6.14, 1.37, 0.06], [12.56, 7.41, 8.7], [12.02, 9.14, 12.47], [9.39, 11.47, 7.87], [8.62, 5.17, 13.27], [4.05, 3.06, 6.69], [0.93, 3.5, 11.39], [7.65, 7.86, 5.67], [8.59, 9.15, 1.4], [1.35, 12.14, 12.78], [3.77, 8.86, 7.65], [10.44, 6.15, 2.74], [2.65, 13.66, 1.56], [8.51, 13.93, 10.79], [3.89, 5.52, 9.81]]}}, "density": {"method": "The volume that VASP's r²SCAN+rVV10 gave after the learned potential's quench.", "known_error": "It was about 4% under the measured density in 32 chalcogenide glasses and films.", "g_per_cm3": 5.17}, "thermal_conductivity": {"method": "Calculated by the harmonic theory of Allen and Feldman, in r²SCAN+rVV10 without spin, by our plane-wave PAW DFT code. That relaxed the cell's atoms again at its volume, to 0.003 eV/Å, and found its force constants by perturbation theory, at 300 eV and Γ. They were interpolated to 4×4×4 wavevectors. The long-ranged forces of the Born charges are left out in this cell, where the filled and empty levels at that k-point, which may be a defect's, lie within 0.5 eV, and the levels there are smeared by 0.05 eV. A mode's diffusivity sums its couplings to the others by the heat flux, and we gave that sum's delta function a Gaussian's standard deviation of 0.39 meV, which is four spacings of the lower half of the modes. The modes have Bose–Einstein statistics, and the structure is frozen at every temperature. Anharmonicity, the long free paths of sound waves, any electrons' heat and a film's interfaces are left out.", "known_error": "It usually reads low, and it failed its check on changes. For about 35 chalcogenide glasses and films at room temperature, it gave a median of about 0.75 of the measured value, and 0.6 to 1.15 for eight in ten. Most bulk selenides read about 0.7, as did Ge₂Sb₂Te₅, the best-measured film, while one laboratory's films and two Te-rich glasses mostly read high. It followed the changes among bulk Ge–Ga–Se glasses, but among like tellurides it did worse than assuming none. Other temperatures are unchecked, and many such glasses soften or crystallise below 600 K.", "at_300_k_w_per_m_k": 0.176, "along_x_y_and_z_at_300_k_w_per_m_k": [0.174, 0.179, 0.174], "by_temperature_w_per_m_k": {"100 K": 0.159, "150 K": 0.168, "200 K": 0.172, "250 K": 0.174, "300 K": 0.176, "400 K": 0.177, "500 K": 0.177, "600 K": 0.178}}, "run_times": ["r²SCAN+rVV10 relaxation, perturbation theory and Allen–Feldman sums in our DFT code (101 atoms): 952 s on 16 vCPUs (AMD EPYC)."]}